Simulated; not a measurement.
{"formula": "PtO2N2", "space_group": "R-3m", "property": "relaxed structure and formation energy", "method": {"name": "r²SCAN+rVV10", "program": "our DFT code", "known_error": "On layered crystals in our tests, it missed measured formation enthalpies by 0.08 eV per atom and volumes by 1.9% on average. Its competing phases and elements may have used any of our builds. Put on one zero, their energies agreed within 0.13 meV per atom in nine of ten, but about one magnetic run in fifty ended in another state."}, "notes": ["A learned potential took the relaxation's first steps, and DFT finished it. No distortion of lower symmetry was looked for, except any that an order of spins or orbitals brings, so the crystal may be unstable against one.", "The values with spin–orbit coupling rest on a further run, with no atom moved. All the others leave it out. In our tests on six compounds, our DFT code and VASP differed by 0.01 eV per atom on average in the coupling's effect on the formation energy.", "The hull is built from a list of measured and predicted phases of these elements, in the same method. Most of those were relaxed by a learned potential and then loosely by DFT, which in a few left the potential's cell as it was.", "In our tests the cohesive energies of 22 transition metals missed by 0.4 eV per atom on average, and a compound carries its elements' errors in proportion.", "The formation energy is relative to fcc Pt, O₂ molecules and N₂ molecules.", "Our list of phases has no other structure of this formula, so none was compared.", "In our tests on compounds of Rh, Ir, Pd, Pt or Au with oxygen or a halogen, the gap in r²SCAN+rVV10 was typically 30 to 50% narrower than HSE06's, which may itself be too wide."], "values": {"formation_energy_eV_per_atom": -0.349, "energy_above_hull_meV_per_atom": 73, "cohesive_energy_eV_per_atom": 4.63, "band_gap_eV": 2.01, "gap_is_direct": false, "least_direct_gap_eV": 2.63, "density_g_per_cm3": 6.33, "volume_Å3_per_atom": 13.39, "magnetic_order": "none", "formation_energy_with_spin_orbit_eV_per_atom": -0.365, "band_gap_with_spin_orbit_eV": 2.03, "least_direct_gap_with_spin_orbit_eV": 2.59, "dimensions_of_bonding": 2, "is_polar": false, "nearest_neighbours_Å": {"N–N": 1.09, "Pt–O": 2.03}, "neighbours": {"Pt": "6 O at 2.03 Å [PtO₆ octahedron, angles 79 to 101°]", "O": "3 Pt at 2.03 Å", "N": "1 N at 1.09 Å"}, "shortest_distances_of_other_pairs_Å": {"Pt–Pt": 3.13}, "lowest_mixture_of_other_formulas": [{"formula": "PtO2", "space_group": "Pnnm", "share_of_atoms": 0.6, "formation_energy_eV_per_atom": -0.671, "structure_is_from": "the Materials Project"}, {"formula": "N2", "space_group": "P4_2/mnm", "share_of_atoms": 0.4, "formation_energy_eV_per_atom": -0.047, "structure_is_from": "the Materials Project"}], "energy_above_that_mixture_meV_per_atom": 73}, "structure": {"cell": {"a": 3.134, "c": 23.612}, "sites": [["Pt", "3a", 0, 0, 0], ["O", "6c", 0, 0, 0.2942], ["N", "6c", 0, 0, 0.4768]], "relaxed_in": "r²SCAN+rVV10", "before_relaxation": {"source": "a calculated one from the Alexandria database", "space_group": "R-3m", "cell": {"a": 3.189, "c": 27.228}, "sites": [["Pt", "3a", 0, 0, 0], ["O", "6c", 0, 0, 0.2991], ["N", "6c", 0, 0, 0.4796]]}}, "notes_on_the_results": {"notes": ["Through its 6 O, Pt shares edges with 6 Pt. That count leaves out N.", "The strongest bonds, judged by their lengths, form layers and separate N₂ groups, and the shortest contact between those is O–N at 3.06 Å.", "No moments survive from a start with parallel spins.", "The band gap is indirect, from a point near k = (0.05, 0.1, 0.17) to a point near k = (0, 0.37, 0.5). The least direct gap lies at a point near k = (0.01, 0.24, 0.33). Here k is in the reciprocal axes of the conventional cell."]}, "run_times": {"relaxation_and_ground_state": ["The learned potential PET-MAD, first guess at the structure, which DFT may not use (5 atoms): 11 s on 4 vCPUs (Intel Xeon).", "Our DFT code, r²SCAN+rVV10 single point, 2 runs (5 atoms): 5 s (100 k-points) and 7 s (128 k-points, spin-polarised) on 4 vCPUs (AMD EPYC).", "Our DFT code, r²SCAN+rVV10 relaxation, 3 runs (5 atoms): from 6 s (169 k-points, 2 steps) to 13 s (128 k-points, 9 steps) on 4 vCPUs (AMD EPYC), summing to 29 s.", "Our DFT code, r²SCAN+rVV10 single point with band energies, 3 runs (5 atoms, 169 k-points): from 5 s (bands at 42 k-points) to 8 s (bands at 90 k-points) on 4 vCPUs (AMD EPYC), summing to 18 s.", "Our DFT code, r²SCAN+rVV10+SOC single point with band energies (5 atoms, 100 k-points, bands at 12 k-points): 6 s on 4 vCPUs (AMD EPYC).", "Together these used 5.1 vCPU-minutes."]}}